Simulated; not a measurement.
{"formula": "In4SeS3", "space_group": "Pmn2_1", "property": "dielectric response", "method": {"name": "r²SCAN perturbation theory for the field, and r²SCAN+rVV10 finite displacements for the vibrations, at 0 K", "program": "dft", "known_error": "In our tests against measurements, in r²SCAN, electronic permittivities of main-group and closed-shell compounds were typically 4% too high (65 crystals), and static ones under 20 were 4% off (85, mostly measured at room temperature)."}, "notes": ["In our tests on crystals that have gaps under 1.5 eV and no Pb or Bi, the electronic permittivity was up to 40% off.", "The indices and the reflectance, at normal incidence, hold well below the gap and above the vibrations, and the polarisability is by Clausius and Mossotti's relation. A single permittivity is a mean over directions, and the single index and the reflectance follow from the mean electronic permittivity. The principal indices are listed lowest first, and the birefringence is their spread.", "Tensors have x along a and y in the plane of a and b, and a Born tensor is that of the atom at its site's listed position, with a row for each direction of the field. An element's sites are numbered in the structure's order.", "The listed frequencies are harmonic, at Γ and transverse, with each degenerate set given once. Stability away from Γ wasn't calculated."], "caution": "Some of these results are doubtful; see the notes after them.", "values": {"static_permittivity": 11.7, "electronic_permittivity": 6.54, "ionic_permittivity": 5.11, "refractive_index": 2.56, "principal_refractive_indices": [2.505, 2.53, 2.637], "birefringence": 0.132, "reflectance_below_the_gap": 0.192, "electronic_polarisability_Å3_per_formula_unit": 37.4, "static_permittivity_tensor": [[10.8, 0, 0], [0, 10.0, 0], [0, 0, 14.2]], "electronic_permittivity_tensor": [[6.95, 0, 0], [0, 6.4, 0], [0, 0, 6.27]], "born_charges_e": [{"site": "In1", "mean": 2.5, "tensor": [[2.55, 0, 0], [0, 2.12, 0.18], [0, 0.16, 2.83]]}, {"site": "In2", "mean": 2.72, "tensor": [[2.98, 0, 0], [0, 2.18, -0.23], [0, -0.19, 3.01]]}, {"site": "In3", "mean": 1.75, "tensor": [[1.22, -0.41, 0.15], [-0.13, 2.01, -0.17], [0.04, 0.23, 2.03]]}, {"site": "Se", "mean": -1.98, "tensor": [[-1.51, 0, 0], [0, -2.23, -0.21], [0, 0.08, -2.21]]}, {"site": "S1", "mean": -2.23, "tensor": [[-1.47, 0, 0], [0, -2.81, 0.12], [0, -0.11, -2.41]]}, {"site": "S2", "mean": -2.26, "tensor": [[-2.49, -0.07, -0.03], [0.04, -1.64, 0.55], [-0.09, 0.69, -2.64]]}], "infrared_active_frequencies_cm-1": [32, 39, 39, 44, 51, 51, 52, 59, 67, 78, 93, 96, 96, 101, 106, 108, 109, 133, 136, 141, 159, 181, 186, 206, 211, 267, 267, 276, 282, 283, 294, 316, 320, 331, 336], "permittivity_that_each_adds": [0.0, 0.0, 0.04, 0.07, 0.27, 0.0, 0.04, 0.0, 0.11, 0.01, 0.01, 0.0, 0.62, 0.0, 0.62, 0.07, 0.05, 1.75, 0.01, 0.04, 0.1, 0.01, 0.05, 0.05, 0.05, 0.12, 0.01, 0.01, 0.25, 0.17, 0.38, 0.04, 0.13, 0.0, 0.0], "other_optical_frequencies_cm-1": [20, 35, 47, 52, 94, 104, 136, 167, 281, 294], "highest_polar_longitudinal_frequency_cm-1": 338}, "structure": {"cell": {"a": 7.869, "b": 9.598, "c": 6.394}, "sites": [["In", "2a", 0, 0.1213, 0], ["In", "2a", 0, 0.8678, 0.4901], ["In", "4b", 0.2256, 0.3443, 0.4647], ["Se", "2a", 0, 0.8606, 0.8985], ["S", "2a", 0, 0.1163, 0.3907], ["S", "4b", 0.2443, 0.2649, 0.8924]], "relaxed_in": "r²SCAN+rVV10", "starting_structure": "a calculated one from the Alexandria database"}, "ground_state": {"method": "r²SCAN+rVV10", "program": "dft", "energy_above_hull_meV_per_atom": 143, "magnetic_order": "none"}, "notes_on_the_results": {"notes": ["Light that passes straight through the layers has indices of 2.505 and 2.637, which differ by 0.132. The least direct gap is only 1.27 eV in r²SCAN+rVV10, whose gaps are usually too narrow, so the electronic permittivity and the figures that grow with it may be too large. In our tests r²SCAN's ε∞ was 7% above measurement in GaAs, but 29% in Cu₂O, whose band edge has d states.", "For a field straight across the layers the static permittivity is 10.0. Of the 5.11 that the ions add to the mean permittivity, 1.75 comes from the vibration at 133 cm⁻¹ (kinetic energy 64% S and 34% In), 0.62 from that at 106 cm⁻¹ (63% Se, 27% In and 10% S) and 0.62 from that at 96 cm⁻¹ (81% In and 16% S). The lowest vibration that adds 0.1 or more is at 51 cm⁻¹ (72% In and 19% S), and adds 0.27. The polar vibrations' mean frequency, weighted by what each adds and taken over inverse squares, is 108 cm⁻¹. That leaves out those under 44 cm⁻¹, which together add only 0.05.", "The lowest optical vibration's kinetic energy is 74% In and 16% Se, and the highest one's 90% S.", "The lowest vibration at Γ, at 20 cm⁻¹, is too near zero to tell whether the crystal would distort.", "In this method a strain lowers the structure's energy, so it is mechanically unstable, and these values are for it undistorted.", "The remaining notes are on the crystal's structure and ground state.", "At its size, the gap in r²SCAN+rVV10 is typically 20 to 40% too narrow, by our tests, and can be under half the real one."]}, "run_times": {"this_property": ["r²SCAN+rVV10 finite-difference Γ-point phonons with their ground state (16 atoms, 54 k-points): 5.0 min on 16 vCPUs (Intel Xeon).", "r²SCAN DFPT permittivity and Born charges with their ground state (16 atoms, 54 k-points, 128-point k-mesh for the density and further k-points of its own for the field's response): 98 s on 16 vCPUs (AMD EPYC).", "Together these used 1.8 vCPU-hours."]}}